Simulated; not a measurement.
{"formula": "ZrPd3", "space_group": "P6_3/mmc", "property": "relaxed structure and ground state", "method": {"name": "SCAN", "program": "VASP 6.6.1", "in_general": "The crystal is relaxed with density functional theory in VASP, a plane-wave PAW code, using SCAN, a meta-GGA functional, with spin. DFT starts from a learned potential's guess (PET-MAD or PET-OMat) where that lies near the starting structure, and from the starting structure too where the guess goes far. A few collinear magnetic orders are tried wherever a moment survives, and the relaxation keeps the starting symmetry unless such an order lowers it. All this is at 0 K, for perfectly ordered crystals, without zero-point energy, spin–orbit coupling, a Hubbard U or long-range dispersion forces. VASP gives the energies, forces and stresses, and our own optimiser moves the atoms and the cell, with the stress corrected for the finite cutoff."}, "values": {"volume_Å3_per_atom": 15.84, "density_g_per_cm3": 10.76, "formation_energy_eV_per_atom": -0.891, "band_gap_eV": 0.0, "magnetic_order": "none"}, "structure": {"cell": {"a": 5.627, "c": 9.241}, "sites": [["Zr", "2a", 0, 0, 0], ["Zr", "2c", "1/3", "2/3", 0.25], ["Pd", "6g", 0.5, 0, 0], ["Pd", "6h", 0.8301, 0.6602, 0.25]], "relaxed_in": "SCAN", "starting_structure": "a measured one from the Crystallography Open Database", "before_relaxation": {"space_group": "P6_3/mmc", "cell": {"a": 5.612, "c": 9.235}, "sites": [["Zr", "2a", 0, 0, 0], ["Zr", "2c", "1/3", "2/3", 0.25], ["Pd", "6g", 0.5, 0, 0], ["Pd", "6h", 0.833, 0.666, 0.25]]}}, "measured": ["Measured at an unlisted temperature: a = 5.612 Å and c = 9.235 Å (Transactions of the Metallurgical Society of AIME 215, 976, 1959; COD 1523504). The relaxed volume is 0.6% larger. In the measured cell, the relaxed fractional coordinates put every atom within 0.03 Å of its measured place."], "notes_on_the_results": {"notes": ["Relaxed ZrPd₃: space group P6_3/mmc, 16 atoms in the primitive cell, 15.84 Å³ per atom, 10.76 g/cm³", "Neighbours: Zr1 has 12 Pd (6 at 2.81 and 6 at 2.84 Å) [cuboctahedron]. Zr2 has 12 Pd (6 at 2.81 and 6 at 2.82 Å) [anticuboctahedron]. Pd1 has 4 Zr (2 at 2.81 and 2 at 2.82 Å) and 8 Pd (4 at 2.81 and 4 at 2.82 Å) [cuboctahedron]. Pd2 has 8 Pd (2 at 2.76, 4 at 2.82 and 2 at 2.87 Å) and 4 Zr (2 at 2.81 and 2 at 2.84 Å) [anticuboctahedron]. The shortest Zr–Zr distance is 3.99 Å.", "Formation energy: −0.891 eV per atom, from ω-Zr (space group P6/mmm; SCAN puts this form 15 meV per atom lower than hcp Zr) and fcc Pd (space group Fm-3m, ferromagnetic in SCAN, unlike the real metal).", "Magnetism: no moments. No lower state came from starting with parallel spins.", "Band gap (SCAN): none, so it is a metal. Its electrons could fill whole bands, but these overlap the next by at least 1.12 eV. The density of states at the Fermi level, averaged over about 0.1 eV, is 0.18 per eV per atom."]}, "run_times": {"this_calculation": ["VASP, SCAN single point, 3 runs (16 atoms, light settings): from 8.5 min (144 k-points) to 33 min (32 k-points, spin-polarised) on 4 vCPUs (AMD EPYC), summing to 71 min.", "VASP, SCAN single point (16 atoms, 245 k-points): 6.1 min on 16 vCPUs (AMD EPYC).", "The learned potential PET-OMat, finite-difference Hessian to precondition DFT's relaxation (16 atoms): 8 s on 4 vCPUs (AMD EPYC).", "VASP, SCAN relaxation (16 atoms, 108 k-points, 3 steps): 10 min on 16 vCPUs (AMD EPYC).", "VASP, SCAN single point with band energies (16 atoms, 245 k-points, bands at 64 k-points): 10 min on 16 vCPUs (AMD EPYC).", "Together these used 12 vCPU-hours."]}}